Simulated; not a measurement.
{"formula": "Ag4AuSe2", "space_group": "Cc", "property": "electric field gradients and quadrupole couplings", "method": {"name": "r²SCAN", "program": "dft", "known_error": "These runs use's own PAW data, which differ from the ground state's."}, "notes": ["The gradients are for atoms at rest. Vzz is the tensor's principal value of largest size. A coupling is the size of eQVzz/h, for the isotope's tabulated quadrupole moment Q (Stone, IAEA, INDC(NDS)-0833, 2021). A site's number counts its element's sites in the structure's order.", "Spin–orbit coupling is left out, which can move the gradients at and beside Au. In our tests it moved some heavy elements' by next to nothing, and Bi's in Bi₂Se₃ by over half."], "caution": "Some of these results are doubtful; see the notes after them.", "values": {"sites": {"Ag1": {"Vzz_1e21_V_per_m2": -5.97, "asymmetry": 0.93}, "Ag2": {"Vzz_1e21_V_per_m2": 2.91, "asymmetry": 0.93}, "Ag3": {"Vzz_1e21_V_per_m2": 3.16, "asymmetry": 0.7}, "Ag4": {"Vzz_1e21_V_per_m2": -6.76, "asymmetry": 0.5}, "Au": {"Vzz_1e21_V_per_m2": -23.0, "asymmetry": 0.12, "Vzz_axis": "towards a neighbouring Se", "isotope": "197Au", "quadrupole_coupling_size_MHz": 304, "highest_NQR_line_MHz": 152}, "Se1": {"Vzz_1e21_V_per_m2": -18.3, "asymmetry": 0.16}, "Se2": {"Vzz_1e21_V_per_m2": -18.1, "asymmetry": 0.2}}}, "structure": {"cell": {"a": 8.602, "b": 11.944, "c": 6.847, "beta": 126.24}, "sites": [["Ag", "4a", 0, 0.0201, 0], ["Ag", "4a", 0.1084, 0.1827, 0.7763], ["Ag", "4a", 0.1292, 0.3812, 0.3686], ["Ag", "4a", 0.3299, 0.1866, 0.3179], ["Au", "4a", 0.2274, 0.3861, 0.0382], ["Se", "4a", 0.0119, 0.1622, 0.2992], ["Se", "4a", 0.4547, 0.0744, 0.0863]], "relaxed_in": "r²SCAN", "starting_structure": "a calculated one from the Alexandria database"}, "ground_state": {"method": "r²SCAN", "program": "dft", "energy_above_hull_meV_per_atom": 101, "magnetic_order": "none"}, "notes_on_the_results": {"notes": ["Among the atoms of Au, Vzz lies along 2 different directions.", "By Löwdin's projections in the DFT code, Au's d orbitals hold 9.79 electrons, and dxy + dx²−y² − (dxz + dyz)/2 − dz² is +0.07, with z along the axis of Vzz. These counts move charge from anions to cations, so they compare only between sites with like neighbours, and to about 0.03 electron. A positive imbalance makes Vzz more positive, but uneven p orbitals, which aren't counted, often outweigh it.", "The gradient at Au is less sure than the known error says. Those of linear gold(I) were 11 to 38% too small, and those of square-planar gold(III) up to 1.9 mm/s off, most of all where the measured one is near zero.", "At Ag1, Ag2, Ag3, Ag4, Se1 and Se2, a coarser mesh of k-points may change the gradient by up to a quarter, or by 0.04 × 10²¹ V/m² where it is small.", "Where the asymmetry is near 1, Vzz's sign and axis say little."]}, "run_times": {"this_property": ["r²SCAN single point with electric field gradients (14 atoms, 720 k-points): 69 s on 16 vCPUs (Intel Xeon).", "r²SCAN single point with electric field gradients on a coarser k-mesh as a check (14 atoms, 360 k-points): 2.6 min on 4 vCPUs (Intel Xeon).", "r²SCAN single point (14 atoms, 360 k-points): 3.4 min on 16 vCPUs (Intel Xeon).", "Together these used 83 vCPU-minutes."]}}